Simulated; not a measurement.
{"formula": "Sc3Ag2Al4", "space_group": "C2/m", "property": "relaxed structure and formation energy", "method": {"name": "r²SCAN", "program": "dft", "known_error": "On alloys and other crystals with few anions or none in our tests, it missed measured formation enthalpies by 0.05 eV per atom and volumes by 1.5% on average. Its competing phases and elements may have used any of our builds. Put on one zero, their energies agreed within 0.13 meV per atom in nine of ten, but about one magnetic run in fifty ended in another state."}, "notes": ["A learned potential took the relaxation's first steps, and DFT finished it. No distortion of lower symmetry was looked for, except any that an order of spins or orbitals brings, so the crystal may be unstable against one.", "The hull is built from a list of measured and predicted phases of these elements, in the same method. Most of those were relaxed by a learned potential and then loosely by DFT, which in a few left the potential's cell as it was.", "In our tests the cohesive energies of 22 transition metals missed by 0.4 eV per atom on average, and a compound carries its elements' errors in proportion.", "The states at the Fermi level are averaged over about 0.1 eV.", "A label such as Sc1 counts that element's sites, in the structure's order.", "The formation energy is relative to hcp Sc (ferromagnetic in r²SCAN, unlike the real metal; the moments lower that metal by about 40 meV per Sc atom), fcc Ag and fcc Al.", "Our list of phases has no other structure of this formula, so none was compared."], "structure": {"cell": {"a": 10.107, "b": 4.502, "c": 8.384, "beta": 118.16}, "sites": [["Sc", "2a", 0, 0, 0], ["Sc", "4i", 0.3353, 0, 0.3333], ["Ag", "4i", 0.3865, 0, 0.7199], ["Al", "4i", 0.0458, 0, 0.3786], ["Al", "4i", 0.2655, 0, 0.9313]], "relaxed_in": "r²SCAN", "before_relaxation": {"source": "a calculated one from the Alexandria database", "space_group": "C2/m", "cell": {"a": 10.154, "b": 4.525, "c": 8.432, "beta": 118.65}, "sites": [["Sc", "2a", 0, 0, 0], ["Sc", "4i", 0.3359, 0, 0.3328], ["Ag", "4i", 0.3851, 0, 0.7188], ["Al", "4i", 0.0472, 0, 0.3801], ["Al", "4i", 0.2655, 0, 0.9317]]}}, "values": {"formation_energy_eV_per_atom": -0.429, "energy_above_hull_meV_per_atom": 25, "cohesive_energy_eV_per_atom": 4.01, "band_gap_eV": 0.0, "states_at_fermi_level_per_eV_per_atom": 0.61, "unenhanced_sommerfeld_coefficient_mJ_per_K2_per_mol_of_atoms": 1.43, "density_g_per_cm3": 4.53, "volume_Å3_per_atom": 18.68, "magnetic_order": "none", "dimensions_of_bonding": 3, "is_polar": false, "nearest_neighbours_Å": {"Ag–Al": 2.58, "Sc–Al": 2.98}, "neighbours": {"Sc1": "8 Al (2 at 2.98, 2 at 3.00 and 4 at 3.12 Å), 4 Ag at 3.06 Å and 2 Sc at 3.22 Å", "Sc2": "8 Al at 2.98 to 3.12 Å, 4 Ag (1 at 3.03, 1 at 3.05 and 2 at 3.06 Å) and 2 Sc at 3.18 and 3.22 Å", "Ag": "5 Al (3 at 2.58 to 2.60 and 2 at 3.28 to 3.35 Å) and 6 Sc (1 at 3.03, 1 at 3.05 and 4 at 3.06 Å)", "Al1": "3 Ag (2 at 2.60 and 1 at 3.28 Å), 2 Al at 2.60 and 2.99 Å and 6 Sc at 2.98 to 3.12 Å", "Al2": "2 Ag at 2.58 and 3.35 Å, 3 Al (2 at 2.61 and 1 at 2.99 Å) and 6 Sc at 2.98 to 3.12 Å"}, "lowest_mixture_of_other_formulas": [{"formula": "Sc2AgAl3", "space_group": "P6_3/mmc", "share_of_atoms": 0.889, "formation_energy_eV_per_atom": -0.475, "structure_is_from": "our own calculations"}, {"formula": "ScAg2", "space_group": "I4/mmm", "share_of_atoms": 0.111, "formation_energy_eV_per_atom": -0.292, "structure_is_from": "the Materials Project"}], "energy_above_that_mixture_meV_per_atom": 25}, "notes_on_the_results": {"notes": ["The relaxed crystal is itself among the listed phases, one from Alexandria.", "No lower state came from starting with parallel or opposed spins."]}, "run_times": {"relaxation_and_ground_state": ["The learned potential PET-MAD, first guess at the structure, which DFT may not use (9 atoms): 20 s on 4 vCPUs (Intel Xeon).", "r²SCAN single point, 4 runs (9 atoms): from 12 s (240 k-points, light settings) to 15 s (60 k-points, spin-polarised) on 4 vCPUs (AMD EPYC), summing to 52 s.", "r²SCAN single point, 9 runs: from 8 s (9 atoms, 240 k-points, spin-polarised, light settings) to 23 s (18 atoms, 120 k-points, spin-polarised, light settings) on 16 vCPUs (AMD EPYC), summing to 1.7 min.", "r²SCAN relaxation, 2 runs (9 atoms): 12 s (240 k-points, 5 steps) and 14 s (576 k-points, 4 steps) on 16 vCPUs (AMD EPYC).", "r²SCAN single point with band energies (9 atoms, 288 k-points, bands at 377 k-points): 12 s on 16 vCPUs (AMD EPYC).", "Together these used 42 vCPU-minutes."]}}